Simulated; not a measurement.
{"formula": "SrFeF4", "space_group": "I4/mcm", "property": "relaxed structure and formation energy", "method": {"name": "r²SCAN+U (U = 2.5 eV on Fe)", "program": "dft", "known_error": "On oxides and halides with a U in our tests, it missed measured formation enthalpies by 0.03 eV per atom and volumes by 1% on average. Its competing phases and elements may have used one too. Put on one zero, their energies agreed within 0.13 meV per atom in nine of ten, but about one magnetic run in fifty ended in another state."}, "notes": ["A learned potential took the relaxation's first steps, and DFT finished it. No distortion of lower symmetry was looked for, except any that an order of spins or orbitals brings, so the crystal may be unstable against one.", "The hull is built from a list of measured and predicted phases of these elements, in the same method. Most of those were relaxed by a learned potential and then loosely by DFT, which in a few left the potential's cell as it was.", "The energies of the metals with a U, and of O₂, F₂ and Cl₂, each have a shift that is fitted to measured formation enthalpies.", "In our tests on fluorides of Cr and Co, the method favoured the metal's higher valence by about 0.2 eV per metal atom, which bears on the energy above the hull.", "The formation energy is relative to fcc Sr (ferromagnetic in r²SCAN, unlike the real metal; the moments lower that metal by about 8 meV per Sr atom), Fe's fitted energy and F₂'s fitted energy.", "Its gap is called direct or indirect in the zone of the magnetic cell, which is twice as large as the crystal's primitive cell and folds its bands.", "In our tests on five chlorides and bromides, the gap in r²SCAN with a U was up to 1.5 eV too narrow. We have tested no fluoride, whose gap may be several eV too narrow.", "r²SCAN+U can choose the wrong magnetic order, or give one to a crystal that really has none."], "caution": "Some of these results are doubtful; see the notes after them.", "values": {"formation_energy_eV_per_atom": -3.338, "energy_above_hull_meV_per_atom": 58, "band_gap_eV": 3.48, "gap_is_direct": false, "least_direct_gap_eV": 3.5, "density_g_per_cm3": 4.12, "volume_Å3_per_atom": 14.74, "magnetic_order": "antiferromagnetic", "kind_of_order_is_decided_in_this_method": false, "net_moment_μB_per_formula_unit": 0.0, "dimensions_of_bonding": 3, "is_polar": false, "nearest_neighbours_Å": {"Fe–F": 1.98, "Sr–F": 2.5}, "neighbours": {"Sr": "8 F at 2.50 Å", "Fe": "4 F at 1.98 Å [FeF₄ square]", "F": "1 Fe at 1.98 Å and 2 Sr at 2.50 Å"}, "shortest_distances_of_other_pairs_Å": {"Sr–Fe": 3.94}, "lowest_mixture_of_other_formulas": [{"formula": "FeF2", "space_group": "P4_2/mnm", "share_of_atoms": 0.5, "formation_energy_eV_per_atom": -2.537, "structure_is_from": "the Materials Project"}, {"formula": "SrF2", "space_group": "Fm-3m", "share_of_atoms": 0.5, "formation_energy_eV_per_atom": -4.254, "structure_is_from": "the Materials Project"}], "energy_above_that_mixture_meV_per_atom": 58}, "structure": {"cell": {"a": 5.697, "c": 10.898}, "sites": [["Sr", "4a", 0, 0, 0.25], ["Fe", "4d", 0, 0.5, 0], ["F", "16l", 0.1767, 0.6767, 0.1261]], "relaxed_in": "r²SCAN+U (U = 2.5 eV on Fe)", "before_relaxation": {"source": "a calculated one from the Alexandria database", "space_group": "I4/mcm", "cell": {"a": 5.754, "c": 11.059}, "sites": [["Sr", "4a", 0, 0, 0.25], ["Fe", "4d", 0, 0.5, 0], ["F", "16l", 0.1788, 0.6788, 0.1253]]}}, "notes_on_the_results": {"notes": ["The lowest orders that were compared lie within 1 meV per magnetic atom of each other, so in this method the crystal would order only below about 10 K, if at all, unless other pairs of spins couple more strongly.", "Through its 8 F, Sr shares edges with 4 Sr, and corners with 8 Fe. Through its 4 F, Fe shares corners with 8 Sr.", "Another structure of this formula, one built by analogy with a form of BaFeF₄, in space group Cmc2_1, lies 24 meV per atom below the crystal. That structure has a formation energy of −3.361 eV per atom and 14.0 Å³ per atom, and is listed with 12 atoms in its primitive cell. On its own mesh of k-points, that structure's gap is 3.0 eV in r²SCAN+U (a full calculation may find another magnetic order, and a gap that differs by about 1 eV).", "The magnetic order is undecided, since the lowest states are too close to rank with confidence.", "Occupations of the d shells' natural orbitals, out of 1 for each spin, with U = 2.5 eV on Fe: Fe, majority 1.00 × 3, 0.99, 0.98 and minority 0.95, 0.12, 0.04, 0.02 × 2.", "The electrons with a U may settle in several states, and this is the lowest that a search found in this cell."]}, "run_times": {"relaxation_and_ground_state": ["The learned potential PET-OMat, first guess at the structure, which DFT may not use (12 atoms): 10 s on 4 vCPUs (Intel Xeon).", "r²SCAN+U single point, 14 runs: from 6 s (12 atoms, 75 k-points, light settings) to 26 s (12 atoms, 256 k-points, spin-polarised) on 4 vCPUs (AMD EPYC), summing to 3.4 min.", "r²SCAN+U single point, 2 runs (24 atoms, spin-polarised): 12 s (32 k-points, light settings) and 17 s (128 k-points) on 16 vCPUs (AMD EPYC).", "r²SCAN+U search for the lowest filling of the orbitals, 3 runs (spin-polarised, light settings): from 19 s (24 atoms, 8 k-points) to 34 s (12 atoms, 16 k-points) on 4 vCPUs (AMD EPYC), summing to 75 s.", "r²SCAN+U relaxation (12 atoms, 75 k-points, spin-polarised, 6 steps): 16 s on 4 vCPUs (AMD EPYC).", "r²SCAN+U single point (12 atoms, 75 k-points, spin-polarised): 20 s on 4 vCPUs (AMD EPYC).", "r²SCAN+U relaxation (12 atoms, 75 k-points, spin-polarised, 8 steps): 83 s on 4 vCPUs (AMD EPYC).", "r²SCAN+U single point with band energies, 2 runs (24 atoms, 128 k-points, spin-polarised): 17 s (bands at 14 k-points) and 26 s (bands at 42 k-points) on 16 vCPUs (AMD EPYC).", "Together these used 47 vCPU-minutes."]}}